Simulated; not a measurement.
{"formula": "Sr2BiIrO6", "space_group": "R-3", "property": "phonon spectrum", "method": {"name": "harmonic phonons by finite displacements in r²SCAN", "program": "Our DFT code for the forces and phonopy 4.13 for the interpolation, with our own scripts for the force constants and sums", "known_error": "In our tests of r²SCAN, 11 of 136 crystals with a measured structure had an imaginary mode, and in 7 crystals whose lowest mode was at 20i to 73i cm⁻¹, VASP's lay within 9 cm⁻¹ of it."}, "notes": ["The force constants are from frozen waves at 4 distinct wavevectors, on a superlattice that is at least 11 Å across.", "The zone's boundary is listed only where a wave doubles the cell.", "The dispersion's lines are in the reciprocal axes of the conventional cell, and run from Γ up to the wave that doubles the primitive cell. A point with * is interpolated, which is least sure for the lowest branches, and can make a real mode imaginary. Without the LO–TO splitting, its longitudinal modes may be too low at ζ = 0, and any interpolated point is less sure.", "A negative frequency is an imaginary one.", "Wavevectors q are in the reciprocal axes of the conventional cell.", "The vibrations are calculated without spin–orbit coupling, which can shift them with such heavy atoms.", "The remaining notes are on the crystal's structure and ground state.", "With spin–orbit coupling a gap in r²SCAN is usually too narrow, so it needn't be nearer the real one than the gap without.", "The magnetic orders were compared without spin–orbit coupling, which is strong on Ir, and can change which is lowest.", "r²SCAN can choose the wrong magnetic order, or give one to a crystal that really has none."], "caution": "Some of these results are doubtful; see the notes after them.", "values": {"has_imaginary_modes": true, "most_imaginary_frequency_cm-1": -159, "most_imaginary_at": "q = (1/2, 0, 1/2)", "highest_frequency_cm-1": 661, "optical_frequencies_at_gamma_cm-1": [93, 93, 105, 110, 121, 121, 128, 139, 139, 172, 172, 243, 243, 272, 272, 298, 314, 339, 339, 377, 377, 429, 446, 446, 469, 469, 661], "frequencies_at_zone_boundary_cm-1": {"q = (1/2, 0, 1/2)": [-159, 29, 57, 72, 75, 84, 85, 110, 113, 124, 138, 141, 147, 151, 207, 232, 243, 262, 277, 290, 291, 336, 352, 381, 385, 401, 515, 539, 552, 645], "q = (0, 0, 3/2)": [26, 26, 56, 80, 102, 102, 116, 116, 127, 149, 159, 159, 164, 164, 207, 260, 260, 300, 316, 316, 343, 357, 359, 359, 375, 375, 503, 546, 546, 644], "q = (0, 1/2, 1)": [55, 60, 69, 74, 82, 90, 91, 106, 116, 122, 133, 146, 151, 170, 234, 256, 261, 267, 293, 316, 316, 349, 354, 375, 407, 432, 438, 468, 524, 601]}, "dispersion_cm-1": {"(ζ, 0, 0)": {"ζ = 0": [0, 0, 0, 93, 93, 105, 110, 121, 121, 128, 139, 139, 172, 172, 243, 243, 272, 273, 298, 314, 339, 339, 377, 377, 429, 446, 446, 469, 469, 661], "ζ = 1/2*": [-114, 38, 50, 75, 77, 85, 95, 109, 115, 118, 138, 141, 143, 150, 218, 235, 246, 267, 285, 286, 302, 334, 350, 382, 390, 401, 485, 535, 553, 633], "ζ = 3/4*": [-35, 55, 56, 61, 79, 90, 99, 104, 116, 136, 148, 149, 161, 170, 224, 249, 252, 269, 298, 308, 325, 346, 348, 375, 392, 407, 451, 540, 550, 639], "ζ = 3/2": [55, 60, 69, 74, 82, 90, 91, 106, 116, 122, 133, 146, 151, 170, 234, 256, 261, 267, 293, 316, 316, 349, 354, 375, 407, 432, 438, 468, 524, 601]}, "(ζ, ζ, 0)": {"ζ = 0": [0, 0, 0, 93, 93, 105, 110, 121, 121, 128, 139, 139, 172, 172, 243, 243, 272, 273, 298, 314, 339, 339, 377, 377, 429, 446, 446, 469, 469, 661], "ζ = 7/24*": [-66, 43, 58, 61, 74, 83, 87, 98, 120, 126, 133, 140, 146, 164, 198, 233, 256, 264, 283, 291, 317, 335, 345, 374, 392, 416, 457, 527, 551, 629], "ζ = 1/3*": [-51, 45, 57, 62, 75, 83, 88, 99, 122, 125, 134, 139, 146, 164, 193, 238, 257, 267, 282, 296, 321, 335, 345, 373, 395, 421, 456, 512, 548, 624], "ζ = 1/2": [55, 60, 69, 74, 82, 90, 91, 106, 116, 122, 133, 146, 151, 170, 234, 256, 261, 267, 293, 316, 316, 349, 354, 375, 407, 432, 438, 468, 524, 601]}, "(0, 0, ζ)": {"ζ = 0": [0, 0, 0, 93, 93, 105, 110, 121, 121, 128, 139, 139, 172, 172, 243, 243, 272, 273, 298, 314, 339, 339, 377, 377, 429, 446, 446, 469, 469, 661], "ζ = 3/4*": [28, 28, 78, 80, 88, 88, 97, 118, 118, 144, 144, 154, 174, 174, 226, 252, 252, 301, 314, 326, 326, 344, 372, 372, 396, 396, 459, 521, 521, 655], "ζ = 3/2": [26, 26, 56, 80, 102, 102, 116, 116, 127, 149, 159, 159, 164, 164, 207, 260, 260, 300, 316, 316, 343, 357, 359, 359, 375, 375, 503, 546, 546, 644]}}, "density_of_states": {"bin_width_cm-1": 40, "percent_of_modes": [2, 11, 15, 14, 3, 4, 9, 8, 8, 7, 3, 3, 2, 4, 0, 2, 1], "percent_imaginary": 1.4}, "mean_frequency_cm-1": null, "zero_point_energy_meV_per_atom": null, "vibrational_entropy_J_per_K_mol_atoms": null, "isochoric_heat_capacity_J_per_K_mol_atoms": null}, "structure": {"cell": {"a": 5.995, "c": 13.779}, "sites": [["Sr", "6c", 0, 0, 0.2599], ["Bi", "3a", 0, 0, 0], ["Ir", "3b", 0, 0, 0.5], ["O", "18f", 0.0343, 0.432, 0.2475]], "relaxed_in": "r²SCAN", "starting_structure": "a calculated one, made by putting other elements into a structure from the Materials Project or the Crystallography Open Database and relaxing it with the learned potential PET-OMat"}, "ground_state": {"method": "r²SCAN", "program": "our DFT code", "energy_above_hull_meV_per_atom": 52, "magnetic_order": "antiferromagnetic"}, "notes_on_the_results": {"notes": ["With so small a gap the electrons are smeared by 0.15 eV, as a metal's are, which can put some of them across it.", "The band gap in r²SCAN is too small for Born charges, so the LO–TO splitting is left out near Γ, and the top of each band of modes may be too low. So may the highest frequency, and any gap between the bands may be too wide or not be real.", "There are imaginary modes at 1 of the 4 wavevectors that were calculated. The lowest calculated mode is 159i cm⁻¹ at q = (1/2, 0, 1/2). It has 61% of its kinetic energy on O and 34% on Bi, and moves the atoms mostly perpendicular to c. O moves furthest. So the crystal would distort at 0 K, unless zero-point motion prevents it. Heat can make such a structure stable, which harmonic phonons can't show.", "The sums over the modes don't count as values, since they need every mode to be real. With every imaginary mode, which is 1.4% of all, taken as a real one of the same size, the sums over the zone give a mean frequency of 246 cm⁻¹, a zero-point energy of 45.7 meV per atom, and at 298 K an entropy of 28.8 and a heat capacity of 21.6 J/(K·mol of atoms). The lowest gap in the spectrum runs from 176 to 184 cm⁻¹.", "The forces are those of its calculated antiferromagnetic order at 0 K.", "The remaining notes are on the crystal's structure and ground state.", "Without a U, the gap in r²SCAN of a compound with moments on an open d shell can be several times too narrow."]}, "run_times": {"this_property": ["Our DFT code, r²SCAN single point, 51 runs (spin-polarised): from 19 s (20 atoms, 256 k-points) to 2.7 min (40 atoms, 128 k-points) on 16 vCPUs (AMD EPYC), summing to 80 min.", "phonopy, phonon spectrum and thermal properties from given force constants (10 atoms): 1 s on 4 vCPUs (AMD EPYC).", "phonopy, phonon density of states from given force constants (10 atoms): 2 s on 4 vCPUs (AMD EPYC).", "phonopy, phonon dispersion from given force constants (10 atoms): 1 s on 4 vCPUs (AMD EPYC).", "Together these used 21 vCPU-hours."]}}